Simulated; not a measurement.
{"material": "amorphous SiO₂/largely crystalline HfO₂ with an oxide layer of 50% Ca and 50% Pr", "family": "dipole layers between amorphous silica and largely crystalline hafnia", "design": {"dopant": "Pr", "codopant": "Ca", "share": 50}, "added_cations_1e14_per_cm2": {"Ca": 3.63, "Pr": 3.63}, "method": "Learned potentials made this structure. NEP89 quenched the two films, and PET-MAD relaxed them, and then, with every mass set to 25 u, melted the middle of the stack at 5000 K, held it at 3200 K for 4.5 ps, cooled it to 1400 K in 9 ps and then to 100 K, and relaxed it. r²SCAN in our DFT code at 500 eV (PAW, Γ point, dipole correction) then relaxed it for up to 12 steps, towards 0.12 eV/Å. Atoms tagged 0 stayed where the potentials put them, and those tagged 2 moved as one body. The undoped stacks' and crystalline oxides' values were calculated beforehand in our DFT code, with the same PAW files. A threshold shift is the vacuum step of a blank, which is the same stack with a layer of HfO₂, less this stack's. The learned potential is poor for open 4f shells, so it melted La in place of Pr, and only the DFT relaxation tells the two apart. There Pr is trivalent, with its 4f electrons held in the core, so their levels are left out of the gap.", "check_against_measurements": "This method missed its check: for six elements, differences between mean shifts were 0.32 V off, where 0.25 was allowed and predicting no change gives 0.44. That supports a large change's direction, and not its size. The other quantities are unchecked. No measured shift was compared for Ca. No measured shift was compared for Pr.", "limits": "There is no silicon channel, gate metal or fixed charge, and the layer was put at the interface by hand. The potentials have no explicit long-range electrostatics. PET-MAD's energies favour large dipoles more than r²SCAN's do, so it probably exaggerates differences between layers. The slab's free faces can set its gap. The melt's height is fixed by an assumed volume for each oxide, which the added thickness mostly repeats.", "note": "This is one small glass. Its step scatters from glass to glass by 0.6 to 1.2 V, depending on the layer, so only the mean of many is a prediction. A state's shares are as our DFT code divides it among the atoms, and another division would give other shares.", "caution": "Some of these results are doubtful; see the notes after them.", "zero_of_the_shifts": "The blank only adds HfO₂ to HfO₂, which should shift nothing, yet its vacuum step lies 0.26 ± 0.05 V from that of the stack with no layer, for an unknown cause. So the zero of these shifts is unsure by about that much, and those from the blank were mostly more negative than the measured ones.", "threshold_shift_of_all_cells_V": {"mean": -0.807, "standard_error": 0.086, "cells": 125, "mean_from_the_stack_with_no_layer": -0.549}, "r2SCAN": {"vacuum_step_hafnia_less_silica_eV": -1.24, "slab_gap_eV": 3.682, "highest_filled_state_shares": {"O": 0.95, "Si": 0.05, "Hf": 0.0, "Ca": 0.0, "Pr": 0.0}, "lowest_empty_state_shares": {"O": 0.39, "Si": 0.0, "Hf": 0.61, "Ca": 0.0, "Pr": 0.0}, "threshold_shift_V": -0.537, "largest_force_left_eV_per_angstrom": 0.593, "dopants": {"Ca": {"effective_coordination_number": 5.21, "oxygen_bond_angstrom": 2.387, "share_of_its_oxygens_on_Si": 0.5, "share_of_its_oxygens_on_Hf": 0.7}, "Pr": {"effective_coordination_number": 5.07, "oxygen_bond_angstrom": 2.418, "share_of_its_oxygens_on_Si": 0.79, "share_of_its_oxygens_on_Hf": 0.42}}, "Si_O_Si_bridges": 36, "oxygens_on_one_Si": 24, "O_O_bonds": 0}, "structure_from_the_learned_potentials": {"cell_angstrom": [10.5, 10.5, 30.0], "elements": "O O Si O Si Si Si O O O O Si O O O O O O O Si O Si O Si O Si Si O O Si O Si O O O O O Si O O Si O Si Si O O Si O O O O Si Si O O O Si O Si O O O O O O O O Si O Si Si O O O O O Hf O O Hf Hf Hf O O Hf O O O O O Hf O O Hf Hf Hf Hf O O O O O Hf O Hf O O O Hf O O O O O O O Hf Hf Hf Hf Hf O Hf Hf O O O O O O Hf O O Hf O O O Hf O O Hf O O O O Ca O O O Ca Ca O O O O O Ca Pr Pr Pr Pr O", "tags": "101011100100100101101010100100100100001110111010000001001110011101100010112121111111211222211212121111211221211222221111112121111111211112211111111111111111111111", "positions_angstrom": [[3.878, 1.194, 10.216], [4.858, 1.587, 7.94], [4.982, 6.793, 9.82], [4.294, 5.002, 7.018], [7.139, 0.878, 16.714], [2.59, 1.511, 17.322], [8.914, 6.386, 16.753], [9.667, 4.363, 6.423], [8.791, 8.791, 8.566], [6.512, 2.148, 15.957], [9.619, 6.216, 8.086], [8.195, 3.984, 7.044], [4.306, 5.696, 10.769], [8.882, 0.385, 5.472], [7.023, 5.058, 6.687], [9.941, 3.997, 10.632], [2.601, 3.229, 6.207], [0.074, 10.272, 14.868], [7.903, 2.259, 11.07], [2.325, 1.642, 6.308], [3.314, 8.559, 19.691], [7.65, 1.052, 6.317], [8.706, 8.456, 14.056], [9.894, 7.629, 8.822], [4.543, 1.935, 12.705], [5.708, 5.776, 7.275], [1.197, 8.036, 6.547], [1.912, 4.497, 11.256], [0.794, 8.129, 8.144], [0.125, 5.529, 6.992], [5.874, 7.892, 10.622], [8.999, 10.402, 8.572], [2.305, 1.253, 7.911], [7.613, 6.077, 15.797], [0.942, 1.291, 5.565], [7.701, 0.554, 7.869], [5.988, 5.991, 8.863], [3.509, 1.893, 8.818], [2.351, 0.456, 12.347], [1.138, 4.343, 14.92], [5.891, 9.07, 11.782], [0.524, 9.231, 5.694], [3.82, 0.828, 11.805], [9.759, 9.624, 13.652], [0.467, 2.836, 12.687], [8.339, 3.732, 8.64], [0.845, 3.246, 11.082], [3.242, 3.494, 8.827], [4.696, 9.592, 7.384], [5.389, 7.23, 6.614], [7.774, 2.646, 6.264], [4.857, 0.524, 6.682], [4.173, 8.086, 7.291], [7.497, 4.807, 11.081], [3.883, 7.493, 8.785], [3.593, 0.827, 5.699], [8.396, 3.71, 10.298], [10.367, 6.474, 16.133], [3.072, 5.468, 11.839], [1.544, 5.079, 7.652], [6.196, 0.616, 5.784], [9.084, 0.333, 12.721], [4.019, 2.224, 17.41], [10.089, 7.54, 10.407], [0.556, 6.672, 5.926], [9.268, 0.293, 10.108], [1.301, 2.031, 10.242], [10.387, 0.167, 6.052], [2.803, 8.039, 6.43], [2.924, 4.26, 7.422], [8.293, 0.681, 11.347], [10.269, 0.291, 7.662], [5.023, 2.841, 21.308], [8.458, 1.328, 21.718], [6.099, 4.645, 22.705], [6.283, 4.26, 17.739], [1.824, 6.392, 23.682], [6.434, 8.349, 19.408], [8.147, 1.524, 17.846], [8.536, 7.973, 19.627], [5.146, 9.663, 18.882], [5.264, 2.945, 18.909], [6.068, 10.209, 17.06], [8.459, 7.968, 21.727], [9.509, 1.143, 23.459], [9.861, 3.035, 19.63], [0.416, 0.946, 20.627], [6.098, 1.145, 22.712], [8.295, 2.893, 23.806], [3.154, 8.143, 23.643], [6.987, 6.398, 22.086], [6.272, 8.316, 13.139], [8.944, 4.896, 17.562], [1.824, 9.889, 23.685], [4.048, 8.156, 21.812], [6.988, 2.894, 22.087], [1.369, 2.745, 20.185], [8.293, 6.387, 23.802], [7.346, 6.184, 20.042], [0.384, 8.526, 19.879], [8.473, 7.713, 17.584], [8.23, 0.063, 15.813], [9.511, 4.643, 23.447], [1.568, 2.466, 18.193], [7.582, 3.826, 16.14], [3.15, 1.141, 23.633], [0.073, 2.885, 22.743], [5.048, 9.869, 21.207], [6.988, 9.895, 22.09], [8.526, 4.615, 21.713], [2.517, 6.534, 21.702], [8.293, 9.889, 23.812], [0.072, 6.391, 22.746], [0.072, 9.889, 22.755], [6.097, 8.145, 22.714], [0.784, 4.638, 24.519], [4.137, 4.638, 21.748], [4.071, 1.12, 21.799], [10.113, 0.944, 16.372], [8.578, 4.577, 19.617], [1.3, 6.638, 19.948], [5.005, 6.445, 21.254], [9.51, 8.143, 23.455], [9.923, 3.867, 13.986], [3.152, 4.645, 23.631], [2.601, 8.108, 15.396], [7.768, 3.934, 14.14], [2.536, 9.827, 21.796], [7.192, 3.116, 20.033], [10.413, 0.202, 18.231], [2.817, 8.27, 17.243], [5.645, 1.008, 19.338], [0.784, 1.143, 24.528], [9.074, 1.111, 19.658], [4.722, 8.016, 17.352], [2.013, 6.633, 18.066], [1.396, 4.684, 19.882], [1.823, 2.89, 23.68], [0.783, 8.137, 24.527], [8.143, 9.921, 20.217], [1.64, 10.09, 19.802], [4.19, 4.486, 19.659], [9.828, 6.268, 19.682], [2.591, 3.012, 21.841], [2.689, 10.354, 17.854], [5.39, 6.278, 18.811], [9.484, 2.847, 15.84], [2.45, 6.976, 12.054], [3.726, 4.751, 13.132], [5.912, 3.742, 12.586], [2.525, 2.622, 13.879], [0.308, 8.723, 12.777], [2.958, 1.256, 20.082], [4.444, 9.774, 11.771], [1.749, 1.467, 15.935], [6.99, 10.201, 11.318], [0.889, 4.566, 17.209], [1.294, 6.754, 14.2], [1.715, 9.101, 11.12], [8.51, 6.87, 12.016], [6.857, 8.45, 15.445], [9.878, 5.677, 13.214]]}, "structure_after_r2SCAN": {"cell_angstrom": [10.5, 10.5, 30.0], "elements": "O O Si O Si Si Si O O O O Si O O O O O O O Si O Si O Si O Si Si O O Si O Si O O O O O Si O O Si O Si Si O O Si O O O O Si Si O O O Si O Si O O O O O O O O Si O Si Si O O O O O Hf O O Hf Hf Hf O O Hf O O O O O Hf O O Hf Hf Hf Hf O O O O O Hf O Hf O O O Hf O O O O O O O Hf Hf Hf Hf Hf O Hf Hf O O O O O O Hf O O Hf O O O Hf O O Hf O O O O Ca O O O Ca Ca O O O O O Ca Pr Pr Pr Pr O", "tags": "101011100100100101101010100100100100001110111010000001001110011101100010112121111111211222211212121111211221211222221111112121111111211112211111111111111111111111", "positions_angstrom": [[3.782, 1.158, 10.216], [4.858, 1.587, 7.94], [5.021, 6.89, 9.802], [4.294, 5.002, 7.018], [6.966, 1.563, 16.394], [2.414, 2.229, 17.071], [8.928, 7.116, 16.402], [9.667, 4.363, 6.423], [8.791, 8.791, 8.566], [6.376, 2.94, 15.779], [9.619, 6.216, 8.086], [8.195, 3.984, 7.044], [4.434, 5.828, 10.877], [8.882, 0.385, 5.472], [7.023, 5.058, 6.687], [9.993, 4.05, 10.563], [2.601, 3.229, 6.207], [-0.035, 10.526, 15.01], [7.942, 2.347, 10.984], [2.325, 1.642, 6.308], [3.124, 9.319, 19.448], [7.65, 1.052, 6.317], [8.611, 8.884, 13.913], [9.894, 7.629, 8.822], [4.569, 2.407, 12.514], [5.708, 5.776, 7.275], [1.197, 8.036, 6.547], [1.999, 4.604, 10.929], [0.794, 8.129, 8.144], [0.125, 5.529, 6.992], [5.834, 8.119, 10.502], [8.999, 10.402, 8.572], [2.305, 1.253, 7.911], [7.556, 6.76, 15.544], [0.942, 1.291, 5.565], [7.701, 0.554, 7.869], [5.988, 5.991, 8.863], [3.509, 1.893, 8.818], [2.483, 0.753, 12.521], [1.118, 4.826, 14.872], [5.956, 9.214, 11.745], [0.524, 9.231, 5.694], [3.907, 1.096, 11.867], [9.804, 9.93, 13.676], [0.629, 3.176, 12.678], [8.339, 3.732, 8.64], [0.906, 3.354, 11.027], [3.242, 3.494, 8.827], [4.696, 9.592, 7.384], [5.389, 7.23, 6.614], [7.774, 2.646, 6.264], [4.857, 0.524, 6.682], [4.173, 8.086, 7.291], [7.564, 4.947, 11.011], [3.883, 7.493, 8.785], [3.593, 0.827, 5.699], [8.437, 3.811, 10.268], [10.372, 7.187, 15.761], [2.915, 5.793, 11.596], [1.544, 5.079, 7.652], [6.196, 0.616, 5.784], [9.282, 0.668, 12.672], [3.811, 3.029, 17.093], [9.975, 7.624, 10.418], [0.556, 6.672, 5.926], [9.366, 0.318, 10.092], [1.207, 1.949, 10.378], [10.387, 0.167, 6.052], [2.803, 8.039, 6.43], [2.924, 4.26, 7.422], [8.402, 0.818, 11.325], [10.269, 0.291, 7.662], [4.852, 3.591, 20.967], [8.27, 2.074, 21.456], [5.913, 5.401, 22.405], [6.448, 5.013, 17.675], [1.638, 7.147, 23.382], [6.317, 9.126, 19.037], [8.034, 2.06, 17.547], [8.4, 8.718, 19.329], [4.944, 10.391, 18.566], [5.154, 3.674, 18.607], [5.867, 10.917, 16.714], [8.272, 8.705, 21.431], [9.323, 1.899, 23.159], [9.675, 3.829, 19.34], [0.22, 1.708, 20.38], [5.911, 1.901, 22.412], [8.109, 3.648, 23.506], [2.968, 8.899, 23.343], [6.801, 7.153, 21.786], [6.268, 8.308, 13.024], [8.974, 5.629, 17.224], [1.638, 10.645, 23.385], [3.856, 8.919, 21.513], [6.802, 3.65, 21.787], [1.176, 3.496, 19.914], [8.107, 7.143, 23.502], [7.164, 6.95, 19.749], [0.177, 9.254, 19.686], [8.437, 8.428, 17.256], [8.013, 0.756, 15.43], [9.325, 5.399, 23.147], [1.37, 3.158, 17.93], [7.585, 4.552, 15.864], [2.964, 1.897, 23.333], [-0.113, 3.641, 22.443], [4.877, 10.628, 20.892], [6.802, 10.651, 21.79], [8.315, 5.352, 21.39], [2.334, 7.273, 21.421], [8.107, 10.645, 23.512], [-0.114, 7.146, 22.446], [-0.115, 10.645, 22.455], [5.911, 8.901, 22.414], [0.598, 5.394, 24.219], [3.955, 5.392, 21.438], [3.882, 1.875, 21.502], [9.94, 1.498, 16.201], [8.291, 5.309, 19.214], [1.095, 7.382, 19.689], [4.816, 7.204, 20.944], [9.323, 8.899, 23.155], [10.025, 4.316, 13.846], [2.966, 5.401, 23.331], [2.663, 8.626, 15.069], [7.78, 4.651, 13.877], [2.362, 10.6, 21.52], [7.087, 3.683, 19.753], [10.28, 0.866, 18.056], [2.608, 9.007, 16.877], [5.454, 1.742, 18.974], [0.598, 1.899, 24.228], [8.871, 1.902, 19.436], [4.512, 8.746, 17.115], [1.825, 7.432, 17.818], [1.294, 5.428, 19.57], [1.637, 3.646, 23.38], [0.597, 8.893, 24.227], [7.983, 10.672, 19.976], [1.436, 10.828, 19.524], [4.082, 5.224, 19.325], [9.638, 6.967, 19.394], [2.427, 3.761, 21.55], [2.576, 11.089, 17.588], [5.223, 7.054, 18.54], [9.336, 3.421, 15.634], [2.321, 7.313, 11.566], [3.252, 5.329, 13.123], [5.891, 4.22, 12.404], [2.597, 3.101, 13.854], [0.391, 9.071, 12.824], [2.766, 2.0, 19.793], [4.697, 10.155, 11.995], [1.539, 2.06, 15.71], [7.203, 10.217, 11.351], [0.852, 5.337, 17.072], [1.539, 7.058, 13.9], [1.403, 9.855, 11.009], [8.42, 7.105, 12.083], [6.742, 9.058, 15.284], [10.087, 6.051, 13.002]]}, "notes_on_the_results": {"known_limit": "Where our DFT code holds a lanthanide's 4f shell in the core, it uses pslibrary's PAW files with an added f projector. That projector was set by agreement with VASP, so a repeat in VASP isn't wholly independent. "}, "run_times": ["melt and quench of 2 cells with the learned potential PET-MAD, 64 runs (162 atoms): 2,072 to 5,404 s each on 4 vCPUs (AMD EPYC, Intel Xeon).", "r²SCAN relaxation in our DFT code, 126 runs (162 atoms): 146 to 1,388 s each on 16 vCPUs (AMD EPYC, Intel Xeon).", "HSE06 single point in our DFT code, 4 runs (162 atoms): 453 to 1,267 s each on 16 vCPUs (AMD EPYC, Intel Xeon)."]}